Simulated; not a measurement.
{"formula": "FeAlF6", "space_group": "R-3", "property": "electronic permittivity and Born charges", "method": {"name": "HSE06 perturbation theory, with the ions held, on the structure from r²SCAN+U (U = 2.5 eV on Fe), in its magnetic order", "program": "dft", "known_error": "In our tests of HSE06 on 15 magnetic insulators, beside four in which it gave no value or didn't finish, the electronic permittivity was typically 6% from the measured one, and no crystal's mean error was much over 10%, except in two compounds of Eu, whose values were 20 and 51% too high."}, "notes": ["The indices and the reflectance, at normal incidence, hold well below the gap and above the vibrations, and the polarisability is by Clausius and Mossotti's relation. A single permittivity is a mean over directions, and the single index and the reflectance follow from the mean electronic permittivity. The principal indices are listed lowest first, and the birefringence is their spread.", "Tensors have x along a and y in the plane of a and b, and a Born tensor is that of the atom at its site's listed position, with a row for each direction of the field.", "The structure's stability wasn't tested in HSE06.", "The remaining notes are on the crystal's structure and ground state.", "In our tests on five chlorides and bromides, the gap in r²SCAN with a U was up to 1.5 eV too narrow. We have tested no fluoride, whose gap may be several eV too narrow.", "r²SCAN+U can choose the wrong magnetic order, or give one to a crystal that really has none."], "structure": {"cell": {"a": 4.987, "c": 12.973}, "sites": [["Fe", "3a", 0, 0, 0], ["Al", "3b", 0, 0, 0.5], ["F", "18f", 0.013, 0.4046, 0.247]], "relaxed_in": "r²SCAN+U (U = 2.5 eV on Fe)", "starting_structure": "a calculated one from the Alexandria database"}, "values": {"electronic_permittivity": 2.2, "refractive_index": 1.48, "principal_refractive_indices": [1.481, 1.481, 1.49], "birefringence": 0.009, "reflectance_below_the_gap": 0.038, "electronic_polarisability_Å3_per_formula_unit": 6.36, "electronic_permittivity_tensor": [[2.19, 0, 0], [0, 2.19, 0], [0, 0, 2.22]], "born_charges_e": [{"site": "Fe", "mean": 3.43, "tensor": [[3.41, -0.18, 0], [0.18, 3.41, 0], [0, 0, 3.46]]}, {"site": "Al", "mean": 3.32, "tensor": [[3.27, 0.41, 0], [-0.41, 3.27, 0], [0, 0, 3.43]]}, {"site": "F", "mean": -1.13, "tensor": [[-1.34, -0.33, 0.54], [-0.26, -0.88, 0.26], [0.53, 0.27, -1.15]]}]}, "ground_state": {"method": "r²SCAN+U", "program": "dft", "energy_above_hull_meV_per_atom": 13, "magnetic_order": "antiferromagnetic"}, "repeats": [{"of": "the electrons' response", "report": ["Electronic permittivity: no result. "]}], "run_times": {"this_property": ["HSE06 single point (16 atoms, 16 k-points, spin-polarised): 9 s on 16 vCPUs (AMD EPYC).", "HSE06 DFPT permittivity and Born charges with their ground state (16 atoms, 16 k-points, further k-points of its own for the field's response, spin-polarised): 63 s on 16 vCPUs (AMD EPYC).", "Together these used 19 vCPU-minutes."]}}